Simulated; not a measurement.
{"formula": "MnAu4", "space_group": "I4/m", "property": "magnetocrystalline anisotropy and orbital moments", "method": {"name": "r²SCAN with spin–orbit coupling, in the projected form, by second variation, summed by tetrahedra", "program": "dft", "known_error": "On 20 ferromagnetic metals in our tests, given their measured structures and orders, it had the measured easy direction for 16 and the anisotropy constant within a factor of two for 10, but another order can reverse its sign. r²SCAN has no unique form for spins that can tilt. On 60 random magnets with small cells, in the DFT code but with smearing, older PAW data and coarser k-meshes, the spin–orbit part in its multicollinear form, which we trust less, differed from the projected form's by a median of 21%, and had the other sign for 6. In the projected form, second variation came within 10% of self-consistent runs for 56 of the 58 of those that had both."}, "notes": ["The anisotropy is for 0 K, and includes the dipolar energy. We haven't tested the orbital moments against measurements.", "The remaining notes are on the crystal's structure and ground state.", "r²SCAN can give a metal moments that are too large, or that the real one lacks, and can choose the wrong order."], "caution": "Some of these results are doubtful; see the notes after them.", "structure": {"cell": {"a": 6.516, "c": 4.016}, "sites": [["Mn", "2a", 0, 0, 0], ["Au", "8h", 0.2045, 0.3983, 0]], "relaxed_in": "r²SCAN", "starting_structure": "a calculated one from the Materials Project"}, "values": {"anisotropy_constant_MJ_per_m3": 0.028, "anisotropy_energy_meV_per_magnetic_atom": 0.015, "easy_axis": "c", "direction_is_clear_of_the_k_point_error": false, "spin_magnetisation_T": 0.59, "orbital_moments_μB": {"spins along c": {"Au": 0.011}, "spins along a": {"Au": 0.011}}}, "measured": ["Measured: magnetic anisotropy constant 0.3 MJ/m³ (uniaxial constant Ku, extrapolated to 0 K, torque magnetometry).", "Measured: net moment 0.82 μB/atom (at 4 K, by SQUID magnetometry, on a polycrystal).", "Measured: saturation moment per atom 0.83 μB (Ni4Mo type, extrapolated to 0 K)."], "ground_state": {"method": "r²SCAN", "program": "dft", "energy_above_hull_meV_per_atom": 0, "magnetic_order": "ferromagnetic"}, "notes_on_the_results": {"notes": ["Spin–orbit coupling is added to the collinear state by second variation. In r²SCAN the spin moments within atomic spheres are Mn 4.29 μB.", "The easy axis comes out as c. Spins at right angles to it, along a, cost 0.0151 meV per magnetic atom more, so K = 0.0284 MJ/m³, to within about 0.0323 from the k-points and how they are summed. K is too near its error, so which direction is easier isn't settled.", "In meV per magnetic atom, the energy along a less that along c is made of +0.0100 from spin–orbit coupling in second variation with smearing, −0.0139 from removing the smearing and +0.0191 from the dipolar fields between the atoms (without a sample's shape). Half the change in each element's spin–orbit energy is Mn −0.0485, Au +0.0547. That splits what two elements cause together equally between them, and would add up to the first part if second order were exact. The shares leave out what removing the smearing adds, so they are at best a rough guide to which element causes the anisotropy.", "Orbital moments are means over a site's atoms, projected on orthogonalised (Löwdin) atomic orbitals, in second variation, and positive where parallel to the atom's spin.", "The anisotropy field 2|K|/M would be 0.120 T and the hardness 0.32, but no field, magnetic hardness or energy product is given as a value, since K's sign isn't settled.", "The elements' parts nearly cancel, so second variation may be far off a self-consistent result.", "The dipolar part is summed over the spin density of the run without spin–orbit coupling. It leaves out each atom's field on itself, taking an atom to be all the points that lie nearest to it. With touching spheres as the atoms, it would be +0.0186 meV per magnetic atom, in place of +0.0191.", "In its projected form, r²SCAN sees the spin density only along the direction that is being tested, so a tilt of the spins away from that direction has no exchange field.", "The finest k-mesh has 17,496 points. The directions' energies are summed on it by tetrahedra, which have no smearing but converge more slowly with the k-mesh. The density, the spin and orbital moments and the elements' shares have a Gaussian smearing of 0.1 eV. The PAW data and the cutoff, of 528 eV, are the defaults of the DFT code."]}, "run_times": {"this_property": ["r²SCAN single point (5 atoms, 648 k-points, spin-polarised): 41 s on 4 vCPUs (Intel Xeon).", "NumPy and SciPy, dipolar sum over the spin density: 5 s on 4 vCPUs (Intel Xeon).", "r²SCAN single point with force-theorem magnetic anisotropy, continued from the converged state, 2 runs (5 atoms, 648 k-points, spin-polarised): 7.7 min (5,184-point k-mesh for the non-self-consistent bands) and 15 min (17,496-point k-mesh for the non-self-consistent bands) on 4 vCPUs (Intel Xeon).", "Together these used 92 vCPU-minutes."]}}